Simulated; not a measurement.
{"formula": "In2SnS4", "space_group": "Pnma", "property": "refractive index and optical absorption", "method": {"name": "r²SCAN by independent particles, moved to HSE06's gap, without excitons, local fields, phonons or spin–orbit coupling", "program": "dft", "known_error": "In our tests on 54 crystals with direct gaps over 1.2 eV, it missed the refractive index measured below the gap by 3% on average, while Abbe numbers were about a quarter too high, and absorption near the edge was often only half the measured."}, "notes": ["The onsets share the error of HSE06's gap. In our tests on 150 semiconductors to which it gave 1 to 4 eV, HSE06 missed the measured gap by 0.3 eV on average, and was up to about 1 eV too narrow in ionic ones."], "caution": "Some of these results are doubtful; see the notes after them.", "structure": {"cell": {"a": 12.535, "b": 3.943, "c": 13.19}, "sites": [["In", "4c", 0.0683, 0.25, 0.0996], ["In", "4c", 0.1119, 0.25, 0.6305], ["Sn", "4c", 0.2945, 0.25, 0.8648], ["S", "4c", 0.0882, 0.25, 0.444], ["S", "4c", 0.2738, 0.25, 0.1769], ["S", "4c", 0.3802, 0.25, 0.4801], ["S", "4c", 0.4663, 0.25, 0.736]], "relaxed_in": "r²SCAN", "starting_structure": "a guess, made by putting other elements into another crystal's structure, and relaxing or resizing it with learned potentials"}, "values": {"refractive_index_at_long_wavelengths": 2.88, "electronic_permittivity": 8.31, "refractive_index_at_589_nm": 3.35, "refractive_index_at_589_nm_by_polarisation": {"along a": 3.29, "along b": 3.4, "along c": 3.36}, "birefringence_at_long_wavelengths": 0.081, "birefringence_at_589_nm": 0.112, "abbe_number": null, "onset_of_direct_absorption_at_1_per_μm_eV": 1.98, "onset_above_band_gap_eV": 0.64, "onset_of_direct_absorption_at_10_per_μm_eV": 2.31, "direct_absorption_at_589_nm_per_μm": 2.2, "efficiency_of_an_ideal_solar_cell_0.5_μm_thick_by_direct_absorption_percent": 17.4}, "ground_state": {"method": "r²SCAN", "program": "dft", "energy_above_hull_meV_per_atom": 22, "magnetic_order": "none"}, "notes_on_the_results": {"notes": ["Every transition is moved up by 0.35 eV, which makes the least direct gap 1.34 eV, as in HSE06. That is also its band gap.", "The transition across r²SCAN's least direct gap, at Γ, is weak: its Kane energy 2|p|²/m is 0.12 eV, as a mean over polarisations (0.00 along a, 0.00 along b and 0.36 along c). The first transition at that point whose mean Kane energy is 1 eV or more lies 1.63 eV higher.", "Direct absorption that is under 1 per μm, but can still matter in a thick piece, begins at the least direct gap of 1.34 eV.", "Some polarisation reaches 1 per μm at 1.90 eV, and at 2.05 eV all of them do, a spread of 0.15 eV. By axis, it is first reached at 2.01 eV along a, 2.05 eV along b and 1.90 eV along c.", "Up to 8 eV, the mean ε₂, smoothed by 0.1 eV, has a peak of 13 at 4.5 eV.", "Light of 589 nm lies above the direct gap, so the index there is the real part of a complex one, which we haven't tested and which can change fast with the wavelength. The mean index rises by 0.0621 from 656 to 486 nm, for an Abbe number of 37.9, which doesn't count, since the crystal absorbs at or near those wavelengths.", "Sunlight (AM1.5G) offers 35.1 mA/cm² above the band gap of 1.34 eV, of which a film 500 nm thick on a mirror, with no reflection at its front, absorbs 18.5. With only the radiative loss of a perfect absorber with that gap, a film's efficiency would be 17.4%.", "The remaining notes are on the crystal's structure and ground state.", "At its size, the gap in r²SCAN is typically 20 to 40% too narrow, by our tests, and can be under half the real one."]}, "run_times": {"this_property": ["HSE06 single point with band energies (28 atoms, 24 k-points, bands at 3 k-points): 42 s on 32 vCPUs (AMD EPYC).", "r²SCAN single point with independent-particle optics (28 atoms, 48 k-points, 249 bands, k·p interpolation between the k-points): 51 s on 16 vCPUs (AMD EPYC).", "r²SCAN single point with independent-particle optics (28 atoms, 48 k-points, 1 k-point for the optics, 41 empty bands): 25 s on 16 vCPUs (AMD EPYC).", "Together these used 43 vCPU-minutes."]}}